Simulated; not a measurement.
{"subject": "A step of wet etching: the Si–C bond of SiF₃–CH₃, attacked in water by H₃O⁺ (hydrolysis), with no further water molecules", "context": "The cluster is a free molecule that stands for one site of a low-k organosilicate, with no lattice to hold it. The etchant is met in acid baths. Clusters and etchants are crossed systematically, so this needn't be a workable etch, and one step's rate isn't a film's etch rate.", "cluster_smiles": "F[Si:1](F)(F)[CH3:2]", "etchant_smiles": "[OH3+:3]", "numbered_atoms": "1 is the centre, 2 leaves it, and 3 or an atom like it attacks. Protons on N, O, S and halogens are free to move, so the names are of the starting forms.", "total_charge": 1, "method": {"search": "A learned potential (OrbMol-v2), with a correction for the solvent that we fitted to DFT, searched at random for the complexes, intermediates and saddles, with protons passing directly or by way of the other molecules. It kept only paths on which the named etchant breaks the named bond, though a water may bind the centre too, and which leave the cluster's other bonds whole. So an attack by another of the molecules, on another bond or on a capping group may be faster. Most of that search ran on a quicker network that we taught to copy the potential, which then refined the lowest. All structures are closed shells, so no path by way of radicals, or of the solid's own electrons and holes, was searched.", "structures_and_vibrations": "B3LYP-D4 in PySCF, in a C-PCM continuum of water with SMD's radii (but at least 2 Å for metals), then converged the lowest candidates, followed each saddle downhill to both its ends by relaxations in short steps, and gave the vibrations, by differences of its forces. Its basis is def2-SVP on H to F, and def2-TZVP on heavier atoms without the main groups' f functions, with diffuse functions on N, chalcogens and halogens. Every structure, vibration and energy here is from DFT or beyond. ", "energies": "Final energies are single points by PySCF, in the def2-TZVPD basis with density fitting, in SMD's continuum of water at 25 °C, with SMD18's radii for Br and I and at least 2 Å for each metal. Elements past Kr have def2's scalar-relativistic core potentials, and there is no other relativity, no spin–orbit coupling and no counterpoise correction. The second continuum is C-PCM, with 1.2 times the van der Waals radii (1.32 Å for H, and at least 2.4 Å for metals) and no surface tensions. The values in a vacuum are on the same structures. There most ions with two or more negative charges don't bind their last electrons, which only the basis holds in. CCSD(T) is a composite estimate of its basis limit in a vacuum, with ωB97M-V's solvation energy added: Hartree–Fock in quadruple zeta, MP2's correlation extrapolated from triple and quadruple zeta (both by PySCF), and Psi4's DLPNO-CCSD(T) less its local MP2 in triple zeta, with its normal cut-offs, but for a tight one on pairs and looser ones on triples. The bases are jun-cc-pV(n+d)Z for H, B to F and Al to Cl, cc-pwCVnZ for the d block, and aug-cc-pwCVnZ less its highest diffuse shell for the heavier p block, with core potentials from Cu on. The d block's outer cores and the heavier p block's d shells are correlated, and other cores are frozen. On 14 small reactions of ours, the local approximation was 0.014 eV (0.6% of their mean size) from canonical CCSD(T) on average, and at most 0.04 eV (3%), and bound every complex a little too weakly.", "charges_and_bond_orders": "Charges, Wiberg's bond orders (both in intrinsic atomic orbitals) and frontier levels are ωB97M-V's in SMD. Atoms are numbered by their lines in that point's own structure, and angles are in degrees.", "free_energies": "A free energy adds to each method's energy the zero-point and thermal terms of a rigid rotor and harmonic oscillator, with Grimme's free-rotor entropy for soft modes, at 1 mol/L. Each state is the lowest arrangement that was found for it, with no symmetry number or entropy of conformers, so values are for one bond. Changes of conformer and of hydrogen bonds, the moves of protons away from an intermediate's centre or within the reactants' and products' complexes, and a metal's uptake of water are all taken to be fast.", "barriers_and_rates": "The barrier is the largest rise in free energy along the path, from the separate reactants, their complex, or any intermediate that is reached before that rise's top. B3LYP-D4, with estimated thermal terms, judges which minima off the path are so reached. But where such a minimum seemed deep enough to raise the barrier, and its way in lay within about 30 kJ/mol of that top, ωB97M-V at 25 °C settles it for all methods. Every method's barrier is along the path that is lowest by ωB97M-V, which needn't be its own lowest. Rates are Eyring's, with no tunnelling or recrossing. The continuum is that of pure water at 25 °C at every temperature, which is a rough stand-in for a hot or concentrated bath, and its own entropy is counted in the energy. Bringing molecules together costs a gas's entropy here, so a barrier from the separate reactants probably grows too fast with temperature, by roughly 15 kJ/mol in 100 K, and these rates give no reliable activation energy."}, "known_errors": "These calculations missed their check against measurements, in every method. On 31 measured rates of molecules in water, ωB97M-V's barriers are 13 kJ/mol (17%) off on average, which is over a hundredfold in rate. It orders 49 of 53 clearly different pairs of molecules' rates rightly, but its differences are about as far off as the measured ones are large. Against 19 etch rates of Si, Ge and their compounds, each taken as one site's barrier, it's 27 kJ/mol (30%) off, and orders only 16 of 21 clear pairs rightly, so it doesn't predict selectivities. Its 22 activation energies are 30 kJ/mol (51%) too low on average. No molecule tested an oxidation, fluoride's attack on Si, or any bond of Si or Ge but Si–O, and nothing tested HfO₂, ZrO₂, a low-k film or any III–V compound but AlN. The continuum alone hydrates a small ion too weakly, so with few waters the separate reactants lie too high, by tens of kJ/mol where there are none, and the levels above them are too low. The barrier can still be much higher, with so little water to carry a proton or hydrate the group that leaves. Water's own path also runs in such a bath, so a barrier above water's doesn't mean that this etchant slows the step. In our own tests, three new searches in place of the one, with an earlier and less thorough way of following them up, moved 102 barriers by 4 kJ/mol (6%) on average, 13 of them by over 10, and by at most 26. Converging and vibrating the structures again in a triple-zeta basis on every atom moved 21 smaller cases' barriers by 1.2 kJ/mol (1.4%) on average, and by at most 4. The forces leave out the grid's response. Adding it, on a finer grid, moved 34 structures' free energies by 0.3 kJ/mol on average (0.4% of a typical barrier), and by at most 3.", "separate_reactants": {"about": "The zero of every level is the cluster alone at 1 mol/L, and the etchant together with its waters at 1 mol/L, each in the continuum.", "cluster": {"centre": "Si2", "centre's_charge": 2.04, "centre's_neighbours": [{"atoms": "Si2–C1", "group": "CH₃, which leaves", "length_ang": 1.815, "bond_order": 0.85, "charge": -0.97}, {"atoms": "Si2–F3", "group": "F", "length_ang": 1.599, "bond_order": 0.65, "charge": -0.57, "hydrogen_bonds_accepted": 0, "angle_from_the_leaving_atom": 113}, {"atoms": "Si2–F4", "group": "F", "length_ang": 1.599, "bond_order": 0.65, "charge": -0.57, "hydrogen_bonds_accepted": 0, "angle_from_the_leaving_atom": 113}, {"atoms": "Si2–F5", "group": "F", "length_ang": 1.599, "bond_order": 0.65, "charge": -0.57, "hydrogen_bonds_accepted": 0, "angle_from_the_leaving_atom": 113}], "highest_filled_eV": -12.514, "lowest_empty_eV": 0.85}, "etchant_with_its_waters": {"molecules": "H₃O⁺", "highest_filled_eV": -15.674}}, "mechanism": "direct: no adduct of the new group was found to lie on the path", "lowest_path_found": [{"point": "the reactants' complex", "molecules": "SiCH₃F₃ + H₃O⁺", "free_energy_at_25_C_kJ_per_mol": {"ωB97M-V": 26.4, "PBE0-D3(BJ)": 24.2, "r²SCAN-D4": 25.4, "LC-ωPBE-D3(BJ)": 27.3, "CCSD(T)": 27.3, "ωB97M-V in C-PCM": 24.6}, "energy_without_thermal_terms_by_ωB97M-V_kJ_per_mol": -8.3, "centre": "Si2", "centre's_charge": 2.04, "centre's_neighbours": [{"atoms": "Si2–C5", "group": "CH₃, which leaves", "length_ang": 1.811, "bond_order": 0.86, "charge": -0.97}, {"atoms": "Si2–F1", "group": "F", "length_ang": 1.616, "bond_order": 0.61, "charge": -0.55, "hydrogen_bonds_accepted": 1, "angle_from_the_leaving_atom": 112}, {"atoms": "Si2–F3", "group": "F", "length_ang": 1.595, "bond_order": 0.66, "charge": -0.57, "hydrogen_bonds_accepted": 0, "angle_from_the_leaving_atom": 114}, {"atoms": "Si2–F4", "group": "F", "length_ang": 1.595, "bond_order": 0.66, "charge": -0.57, "hydrogen_bonds_accepted": 0, "angle_from_the_leaving_atom": 114}]}, {"point": "saddle 1", "what": "Between the two ends of its descents, Si2–O6 forms, Si2–C5 breaks and H10 moves from O6 to C5.", "unstable_mode_per_cm": "192i", "that_mode_mostly_changes": ["Si2–O6"], "free_energy_at_25_C_kJ_per_mol": {"ωB97M-V": 188.6, "PBE0-D3(BJ)": 183.7, "r²SCAN-D4": 175.7, "LC-ωPBE-D3(BJ)": 187.5, "CCSD(T)": 199.8, "ωB97M-V in C-PCM": 178.9}, "energy_without_thermal_terms_by_ωB97M-V_kJ_per_mol": 160.7, "centre": "Si2", "centre's_charge": 2.11, "centre's_neighbours": [{"atoms": "Si2–C5", "group": "CH₄, which leaves", "length_ang": 1.942, "bond_order": 0.49, "charge": -0.93}, {"atoms": "Si2–F1", "group": "F", "length_ang": 1.58, "bond_order": 0.69, "charge": -0.55, "hydrogen_bonds_accepted": 0, "angle_from_the_leaving_atom": 115}, {"atoms": "Si2–F3", "group": "F", "length_ang": 1.58, "bond_order": 0.69, "charge": -0.55, "hydrogen_bonds_accepted": 0, "angle_from_the_leaving_atom": 116}, {"atoms": "Si2–F4", "group": "F", "length_ang": 1.6, "bond_order": 0.64, "charge": -0.57, "hydrogen_bonds_accepted": 0, "angle_from_the_leaving_atom": 96}, {"atoms": "Si2–O6", "group": "OH₂", "length_ang": 2.261, "bond_order": 0.21, "charge": -0.71, "hydrogen_bonds_accepted": 1, "angle_from_the_leaving_atom": 83}], "other_changing_bonds": [{"atoms": "C5–H10", "length_ang": 1.158, "bond_order": 0.65}]}, {"point": "the products' complex", "molecules": "SiH₂OF₃⁺ + CH₄", "free_energy_at_25_C_kJ_per_mol": {"ωB97M-V": 44.7, "PBE0-D3(BJ)": 49.6, "r²SCAN-D4": 39.2, "LC-ωPBE-D3(BJ)": 50.1, "CCSD(T)": 41.2, "ωB97M-V in C-PCM": 33.3}, "energy_without_thermal_terms_by_ωB97M-V_kJ_per_mol": 13.4, "centre": "Si2", "centre's_charge": 2.22, "centre's_neighbours": [{"atoms": "Si2–C5", "group": "CH₄, which leaves", "length_ang": 3.483, "bond_order": 0, "charge": -0.69}, {"atoms": "Si2–F1", "group": "F", "length_ang": 1.557, "bond_order": 0.71, "charge": -0.54, "hydrogen_bonds_accepted": 0}, {"atoms": "Si2–F3", "group": "F", "length_ang": 1.559, "bond_order": 0.72, "charge": -0.53, "hydrogen_bonds_accepted": 0}, {"atoms": "Si2–F4", "group": "F", "length_ang": 1.558, "bond_order": 0.72, "charge": -0.53, "hydrogen_bonds_accepted": 0}, {"atoms": "Si2–O6", "group": "OH₂", "length_ang": 1.699, "bond_order": 0.57, "charge": -0.67, "hydrogen_bonds_accepted": 0}]}], "barrier": {"at_25_C_kJ_per_mol": {"ωB97M-V": 188.6, "PBE0-D3(BJ)": 183.7, "r²SCAN-D4": 175.7, "LC-ωPBE-D3(BJ)": 187.5, "CCSD(T)": 199.8, "ωB97M-V in C-PCM": 178.9}, "range_over_the_methods_kJ_per_mol": 24.1, "that_range_as_percent_of_ωB97M-V's_barrier": 13, "by_ωB97M-V_it_runs": "from the separate reactants to saddle 1", "its_parts_by_ωB97M-V_kJ_per_mol": {"energy_in_a_vacuum": 62.6, "the_continuum": 98.1, "zero_point_energy": -7.3, "thermal_enthalpy": -0.3, "minus_T_times_entropy": 35.4}, "the_same_rise_by_the_structures'_B3LYP-D4_kJ_per_mol": 200.8}, "rates": [{"celsius": 25, "barrier_by_ωB97M-V_kJ_per_mol": 188.6, "log10_of_the_rate_per_second_with_1_mol_per_L_of_etchant": {"ωB97M-V": -20.2, "PBE0-D3(BJ)": -19.4, "r²SCAN-D4": -18.0, "LC-ωPBE-D3(BJ)": -20.0, "CCSD(T)": -22.2, "ωB97M-V in C-PCM": -18.5}, "log10_of_the_dilute_rate_constant_from_the_separate_reactants_by_ωB97M-V_L_per_mol_s": -20.2}, {"celsius": 80, "barrier_by_ωB97M-V_kJ_per_mol": 195.2, "log10_of_the_rate_per_second_with_1_mol_per_L_of_etchant": {"ωB97M-V": -16.0, "PBE0-D3(BJ)": -15.3, "r²SCAN-D4": -14.1, "LC-ωPBE-D3(BJ)": -15.8, "CCSD(T)": -17.7, "ωB97M-V in C-PCM": -14.6}}, {"celsius": 160, "barrier_by_ωB97M-V_kJ_per_mol": 204.5, "log10_of_the_rate_per_second_with_1_mol_per_L_of_etchant": {"ωB97M-V": -11.7, "PBE0-D3(BJ)": -11.1, "r²SCAN-D4": -10.2, "LC-ωPBE-D3(BJ)": -11.6, "CCSD(T)": -13.1, "ωB97M-V in C-PCM": -10.5}}], "net_reaction": {"about": "That bond's reaction with the neutral reagent, between separate molecules in the continuum with no explicit water, each at 1 mol/L but for water, which is pure. Against eight measured equilibria, ωB97M-V's net reactions are 28 kJ/mol (109%) too favourable for the four in which HF replaces a borate's OH, and 6 (47%) off on average for the rest.", "smiles": "C[Si](F)(F)F + O >> C + O[Si](F)(F)F", "free_energy_at_25_C_kJ_per_mol": {"ωB97M-V": -81.3, "PBE0-D3(BJ)": -76.2, "r²SCAN-D4": -86.6, "LC-ωPBE-D3(BJ)": -76.2, "CCSD(T)": -84.9, "ωB97M-V in C-PCM": -90.8}, "energy_without_thermal_terms_by_ωB97M-V_kJ_per_mol": -70.7}, "starts_in_the_search": 14216, "series": ["Si–CH₃, with OH or F on the centre, in which what changes is the number of F groups on the centre", "SiF₃ bound to an organic group, in which what changes is the group that leaves", "SiF₃ bound to a bridging C, in which what changes is the group that leaves", "SiF₃–CH₃ with each etchant"], "structures_ang": {"the separate cluster": ["C -0.373 -0.771 -0.523", "Si 0.302 0.623 0.422", "F 0.434 0.323 1.987", "F 1.766 1.061 -0.048", "F -0.587 1.948 0.321", "H 0.281 -1.651 -0.417", "H -0.444 -0.506 -1.590", "H -1.378 -1.027 -0.152"], "the reactants' complex": ["F -0.090 0.584 0.236", "Si 0.601 -0.851 -0.043", "F 0.187 -1.208 -1.541", "F 2.164 -0.537 -0.087", "C 0.121 -2.095 1.182", "O -0.705 2.982 -0.847", "H 0.606 -3.057 0.950", "H -0.972 -2.233 1.170", "H 0.431 -1.772 2.189", "H -0.476 2.094 -0.465", "H -0.203 3.102 -1.682", "H -1.663 2.993 -1.061"], "saddle 1": ["F -0.836 -0.559 -1.762", "Si 0.280 0.203 -0.942", "F 0.350 1.782 -0.914", "F 1.570 -0.129 -1.828", "C 0.902 -0.700 0.660", "O -1.524 0.646 0.346", "H 1.811 -0.094 0.801", "H 0.656 -0.963 1.728", "H 1.022 -1.699 0.213", "H -0.147 -0.273 0.903", "H -1.704 1.554 0.649", "H -2.382 0.231 0.146"], "the products' complex": ["F -1.111 0.635 -0.898", "Si 0.400 0.788 -0.552", "F 1.249 -0.445 -0.984", "F 0.681 1.179 0.929", "C -0.842 -1.867 1.329", "O 0.886 2.117 -1.493", "H -1.237 -2.701 1.927", "H -0.919 -2.123 0.262", "H -1.431 -0.963 1.541", "H 0.212 -1.701 1.599", "H 0.360 2.494 -2.239", "H 1.751 2.588 -1.422"]}, "run_times": ["search by a learned potential (OrbMol-v2) plus a model of solvation (12 atoms): 822 s on 16 vCPUs (Intel Xeon).", "convergence of saddles, with the descents to their ends, by B3LYP-D4 in C-PCM water, in PySCF, 3 runs (12 atoms): 91 to 176 s each on 4 vCPUs (AMD EPYC, Intel Xeon).", "relaxation of the lowest candidates by B3LYP-D4 in C-PCM water, in PySCF, 8 runs (3 to 12 atoms): 15 to 379 s each on 4 vCPUs (AMD EPYC, Intel Xeon).", "vibrations by B3LYP-D4 in C-PCM water, in PySCF, 9 runs (3 to 12 atoms): 7 to 240 s each on 4 vCPUs (AMD EPYC, Intel Xeon).", "search by a learned potential (OrbMol-v2) plus a model of solvation, 5 runs (3 to 8 atoms): 10 to 93 s each on 4 vCPUs (AMD EPYC).", "def2-TZVPD single points in PySCF, in four functionals in SMD water, and in ωB97M-V also in C-PCM and a vacuum, 8 runs (3 to 12 atoms): 18 to 143 s each on 4 vCPUs (AMD EPYC)."]}